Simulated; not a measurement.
{"formula": "ZnZr(SO4)3", "space_group": "R3c", "property": "phonon spectrum", "method": {"name": "harmonic phonons by finite displacements in r²SCAN", "program": "Our DFT code for the forces and phonopy 4.13 for the dynamical matrices, with our own scripts for the force constants, their interpolation and the sums", "known_error": "In our tests of r²SCAN, 11 of 136 crystals with a measured structure had an imaginary mode, and in 7 crystals whose lowest mode was at 20i to 73i cm⁻¹, VASP's lay within 9 cm⁻¹ of it. Those tests had phonopy's usual interpolation, and not this one, which hasn't been tested against measurement. It's least sure for the softest sound waves, which it can make too stiff or too soft, above all in layers, chains or molecules."}, "notes": ["The force constants are from frozen waves at 4 distinct wavevectors, on a superlattice that is at least 17 Å across.", "The LO–TO splitting is from Born charges and ε∞ found by perturbation theory in our DFT code with r²SCAN.", "The zone's boundary is listed only where a wave doubles the cell.", "A negative frequency is an imaginary one.", "Wavevectors q are in the reciprocal axes of the conventional cell.", "The remaining notes are on the crystal's structure and ground state.", "The gap in r²SCAN is typically 20 to 30% too narrow, by our tests."], "caution": "Some of these results are doubtful; see the notes after them.", "values": {"has_imaginary_modes": true, "most_imaginary_frequency_cm-1": -53, "most_imaginary_at": "Γ", "highest_frequency_cm-1": 1362, "optical_frequencies_at_gamma_cm-1": [-53, -24, -24, 68, 68, 83, 90, 90, 101, 101, 106, 115, 118, 118, 121, 125, 129, 129, 135, 148, 148, 157, 157, 168, 175, 176, 176, 180, 180, 184, 187, 187, 241, 248, 248, 249, 252, 252, 267, 276, 276, 283, 296, 296, 317, 412, 412, 429, 429, 434, 434, 438, 438, 441, 443, 447, 447, 569, 569, 578, 582, 582, 589, 607, 607, 618, 620, 622, 622, 648, 648, 649, 662, 662, 667, 950, 950, 955, 955, 959, 1017, 1017, 1029, 1036, 1036, 1086, 1155, 1155, 1173, 1173, 1180, 1195, 1241, 1241, 1246, 1273, 1273, 1285, 1362], "frequencies_at_zone_boundary_cm-1": {"q = (1/2, 0, 1/2)": [-33, -33, 28, 28, 52, 52, 75, 75, 81, 81, 89, 89, 102, 102, 116, 116, 123, 123, 132, 132, 135, 135, 148, 148, 152, 152, 164, 164, 176, 176, 195, 195, 203, 203, 214, 214, 227, 227, 236, 236, 259, 259, 285, 285, 295, 295, 340, 340, 415, 415, 426, 426, 433, 433, 438, 438, 443, 443, 447, 447, 572, 572, 578, 578, 588, 588, 612, 612, 617, 617, 621, 621, 652, 652, 656, 656, 663, 663, 951, 951, 955, 955, 1013, 1013, 1028, 1028, 1044, 1044, 1118, 1118, 1162, 1162, 1180, 1180, 1232, 1232, 1259, 1259, 1263, 1263, 1346, 1346], "q = (0, 0, 3/2)": [-24, -24, 52, 52, 52, 52, 82, 82, 82, 82, 91, 91, 98, 98, 98, 98, 115, 115, 135, 135, 135, 135, 152, 152, 164, 164, 164, 164, 170, 170, 205, 205, 205, 205, 210, 210, 230, 230, 230, 230, 251, 251, 288, 288, 288, 288, 351, 351, 421, 421, 421, 421, 440, 440, 440, 440, 440, 440, 441, 441, 576, 576, 576, 576, 585, 585, 616, 616, 616, 616, 619, 619, 656, 656, 656, 656, 662, 662, 952, 952, 952, 952, 1027, 1027, 1027, 1027, 1034, 1034, 1123, 1123, 1162, 1162, 1162, 1162, 1246, 1246, 1259, 1259, 1259, 1259, 1344, 1344], "q = (0, 1/2, 1)": [-13, 33, 42, 52, 53, 56, 63, 69, 72, 75, 83, 86, 92, 92, 96, 106, 109, 117, 123, 126, 132, 136, 145, 150, 153, 166, 173, 176, 176, 181, 181, 187, 189, 191, 207, 234, 244, 248, 249, 257, 261, 273, 288, 289, 292, 293, 306, 311, 416, 418, 419, 424, 432, 435, 439, 442, 442, 444, 445, 447, 570, 579, 580, 580, 581, 586, 607, 615, 616, 620, 620, 622, 651, 652, 657, 660, 662, 662, 951, 953, 955, 958, 1015, 1022, 1023, 1028, 1038, 1040, 1102, 1123, 1162, 1170, 1172, 1173, 1228, 1236, 1250, 1271, 1273, 1274, 1330, 1349]}, "dispersion_cm-1": {"(ζ, 0, 0)": {"ζ = 0": [-53, -24, -23, 0, 0, 0, 68, 68, 83, 90, 90, 101, 102, 106, 115, 118, 118, 121, 125, 129, "…", 1246, 1273, 1285, 1324, 1362], "ζ = 3/4*": [-36, 6, 40, 42, 52, 56, 65, 69, 79, 83, 88, 93, 101, 107, 109, "…", 1260, 1260, 1274, 1336, 1350], "ζ = 3/2": [-13, 33, 42, 51, 53, 56, 63, 69, 72, 75, 83, 86, 92, 93, 96, "…", 1271, 1273, 1274, 1330, 1349]}, "(ζ, ζ, 0)": {"ζ = 0": [-53, -24, -23, 0, 0, 0, 68, 68, 83, 90, 90, 101, 102, 106, 115, 118, 118, 121, 125, 129, "…", 1246, 1273, 1285, 1324, 1362], "ζ = 1/3*": [-29, -17, 32, 33, 39, 52, 60, 73, 79, 82, 88, 90, 94, 105, 109, "…", 1260, 1268, 1273, 1343, 1343], "ζ = 1/2": [-13, 33, 42, 51, 53, 56, 63, 69, 72, 75, 83, 86, 92, 93, 96, "…", 1271, 1273, 1274, 1330, 1349]}, "(0, 0, ζ)": {"ζ = 0": [-53, -24, -24, 0, 0, 0, 68, 68, 83, 90, 90, 101, 101, 106, 115, 118, 118, 121, 126, 129, 129, 138, 148, 148, "…", 1241, 1241, 1273, 1273, 1276, 1317, 1362], "ζ = 3/4*": [-46, 19, 19, 23, 46, 46, 65, 65, 82, 88, 88, 103, 105, 105, 109, 114, 114, 122, 130, 130, 130, 139, 139, "…", 1247, 1247, 1265, 1269, 1269, 1327, 1357], "ζ = 3/2": [-24, -24, 52, 52, 52, 52, 82, 82, 82, 82, 91, 91, 98, 98, 98, 98, 115, 115, 135, 135, 135, 135, 152, 152, 164, 164, 164, 164, 170, 170, 205, 205, 205, 205, 210, 210, 230, 230, 230, 230, 251, 251, 288, 288, 288, 288, "…", 1123, 1123, 1162, 1162, 1162, 1162, 1246, 1246, 1259, 1259, 1259, 1259, 1344, 1344]}}, "density_of_states": {"bin_width_cm-1": 100, "percent_of_modes": [11, 20, 13, 2, 12, 6, 12, 0, 0, 4, 6, 6, 6, 2], "percent_imaginary": 1.7}, "mean_frequency_cm-1": null, "zero_point_energy_meV_per_atom": null, "vibrational_entropy_J_per_K_mol_atoms": null, "isochoric_heat_capacity_J_per_K_mol_atoms": null}, "structure": {"cell": {"a": 8.74, "c": 22.583}, "sites": [["Zn", "6a", 0, 0, 0.0005], ["Zr", "6a", 0, 0, 0.2105], ["S", "18b", 0.0121, 0.2945, 0.1021], ["O", "18b", 0.0285, 0.2083, 0.7615], ["O", "18b", 0.0384, 0.2132, 0.0501], ["O", "18b", 0.1534, 0.4644, 0.8222], ["O", "18b", 0.1598, 0.4693, 0.112]], "relaxed_in": "r²SCAN", "starting_structure": "a calculated one from the Materials Project"}, "ground_state": {"method": "r²SCAN", "program": "our DFT code", "energy_above_hull_meV_per_atom": 0, "magnetic_order": "none"}, "notes_on_the_results": {"notes": ["For the interpolation, each force constant, apart from the dipoles' part, which is summed by Ewald's method, is shared among its pair's periodic images, with weights that fall as the seventh power of their distance, and the shares are then adjusted to meet Born and Huang's conditions of rotational invariance and zero stress. That leaves the modes at the superlattice's own wavevectors as they were calculated.", "There are imaginary modes at 4 of the 4 wavevectors that were calculated. The lowest calculated mode is 53i cm⁻¹ at Γ. It has 99% of its kinetic energy on O, and moves the atoms mostly perpendicular to c. O moves furthest. So the crystal would distort at 0 K, unless zero-point motion prevents it. Heat can make such a structure stable, which harmonic phonons can't show.", "The optical frequencies at Γ are without the shift of the longitudinal modes, which takes none above the highest.", "The sums over the modes don't count as values, since they need every mode to be real. With every imaginary mode, which is 1.7% of all, taken as a real one of the same size, the sums over the zone give a mean frequency of 501 cm⁻¹, a zero-point energy of 93.2 meV per atom, and at 298 K an entropy of 19.8 and a heat capacity of 16.1 J/(K·mol of atoms). The lowest gap in the spectrum runs from 297 to 306 cm⁻¹.", "The dispersion's lines are in the reciprocal axes of the conventional cell, and run from Γ up to the wave that doubles the primitive cell. A point with * is interpolated, which is least sure for the lowest branches, and can make a real mode imaginary, or an imaginary one real. At ζ = 0 the longitudinal modes have their shift for that direction. Only the lowest and the highest modes are listed, and … stands for the rest."]}, "run_times": {"this_property": ["Our DFT code, r²SCAN single point (34 atoms, 32 k-points): 27 s on 4 vCPUs (AMD EPYC).", "Our DFT code, r²SCAN single point, 153 runs: from 12 s (34 atoms, 32 k-points) to 43 s (68 atoms, 16 k-points) on 16 vCPUs, summing to 54 min.", "Our DFT code, r²SCAN DFPT permittivity and Born charges with their ground state (34 atoms, 25 k-points, further k-points of its own for the field's response): 23 s on 16 vCPUs (AMD EPYC).", "phonopy, phonon spectrum and thermal properties from given force constants (34 atoms): 9 s on 4 vCPUs (AMD EPYC).", "phonopy, phonon spectrum and thermal properties from given force constants (34 atoms): 1.7 min on 1 vCPU (Intel Xeon).", "phonopy, phonon density of states from given force constants (34 atoms): 28 s on 1 vCPU (Intel Xeon).", "phonopy, phonon dispersion from given force constants (34 atoms): 2 s on 1 vCPU (Intel Xeon).", "Together these used 15 vCPU-hours."]}}